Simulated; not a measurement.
{"formula": "La3YV4O16", "space_group": "C222", "property": "electronic permittivity and Born charges", "method": {"name": "HSE06 perturbation theory, with the ions held, on the structure from r²SCAN", "program": "dft", "known_error": "In our tests of HSE06 on 19 crystals without moments, the electronic permittivity was typically 2% from the measured one, and at worst 35% too low."}, "notes": ["The indices and the reflectance, at normal incidence, hold well below the gap and above the vibrations, and the polarisability is by Clausius and Mossotti's relation. A single permittivity is a mean over directions, and the single index and the reflectance follow from the mean electronic permittivity. The principal indices are listed lowest first, and the birefringence is their spread.", "Tensors have x along a and y in the plane of a and b, and a Born tensor is that of the atom at its site's listed position, with a row for each direction of the field. An element's sites are numbered in the structure's order.", "The structure's stability wasn't tested in HSE06.", "The remaining notes are on the crystal's structure and ground state.", "In our tests on thirteen oxides of pentavalent V, the gap in r²SCAN was from 13% narrower than the measured one to 30% wider, and more often wider."], "structure": {"cell": {"a": 6.484, "b": 10.388, "c": 10.491}, "sites": [["La", "2a", 0, 0, 0], ["La", "4k", 0.25, 0.25, 0.2551], ["Y", "2c", 0.5, 0, 0.5], ["V", "2b", 0, 0.5, 0], ["V", "2d", 0, 0, 0.5], ["V", "4k", 0.25, 0.25, 0.7393], ["O", "8l", 0.085, 0.1609, 0.8305], ["O", "8l", 0.0845, 0.3429, 0.6507], ["O", "8l", 0.1677, 0.4101, 0.0885], ["O", "8l", 0.1732, 0.0874, 0.4128]], "relaxed_in": "r²SCAN", "starting_structure": "a guess, made by putting other elements into another crystal's structure, and relaxing or resizing it with learned potentials"}, "values": {"electronic_permittivity": 3.73, "refractive_index": 1.93, "principal_refractive_indices": [1.863, 1.867, 2.055], "birefringence": 0.192, "reflectance_below_the_gap": 0.101, "electronic_polarisability_Å3_per_formula_unit": 40.2, "electronic_permittivity_tensor": [[4.22, 0, 0], [0, 3.47, 0], [0, 0, 3.49]], "born_charges_e": [{"site": "La1", "mean": 4.58, "tensor": [[5.35, 0, 0], [0, 4.07, 0], [0, 0, 4.33]]}, {"site": "La2", "mean": 4.58, "tensor": [[5.14, 0.19, 0], [0.05, 4.28, 0], [0, 0, 4.32]]}, {"site": "Y", "mean": 4.41, "tensor": [[4.93, 0, 0], [0, 4.24, 0], [0, 0, 4.07]]}, {"site": "V1", "mean": 3.96, "tensor": [[5.04, 0, 0], [0, 3.39, 0], [0, 0, 3.45]]}, {"site": "V2", "mean": 4.09, "tensor": [[5.19, 0, 0], [0, 3.55, 0], [0, 0, 3.51]]}, {"site": "V3", "mean": 3.9, "tensor": [[4.79, 0.03, 0], [0.01, 3.45, 0], [0, 0, 3.45]]}, {"site": "O1", "mean": -2.11, "tensor": [[-2.53, -0.84, 0.89], [-0.81, -1.85, 1.14], [0.82, 1.12, -1.94]]}, {"site": "O2", "mean": -2.1, "tensor": [[-2.49, 0.86, -0.81], [0.83, -1.94, 1.1], [-0.83, 1.13, -1.87]]}, {"site": "O3", "mean": -2.14, "tensor": [[-2.59, 0.87, -0.87], [0.81, -1.88, 1.14], [-0.83, 1.16, -1.95]]}, {"site": "O4", "mean": -2.15, "tensor": [[-2.49, -0.94, 0.94], [-0.92, -2.01, 1.19], [0.91, 1.17, -1.97]]}]}, "ground_state": {"method": "r²SCAN", "program": "dft", "energy_above_hull_meV_per_atom": 8, "magnetic_order": "none"}, "run_times": {"this_property": ["HSE06 single point (24 atoms, 8 k-points): 23 s on 16 vCPUs (Intel Xeon).", "HSE06 DFPT permittivity and Born charges with their ground state (24 atoms, 8 k-points, further k-points of its own for the field's response): 79 s on 16 vCPUs (Intel Xeon).", "Together these used 27 vCPU-minutes."]}}